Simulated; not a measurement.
{"formula": "CsPbI3", "space_group": "Pnma", "property": "relaxed structure and ground state", "method": {"name": "B3LYP", "program": "dft", "in_general": "The crystal is relaxed with density functional theory in a plane-wave PAW code, using B3LYP, a hybrid functional that was fitted to molecules, with a fifth of exact exchange, with spin. DFT starts from a learned potential's guess (PET-MAD or PET-OMat) where that lies near the starting structure, and from the starting structure too where the guess goes far. A few collinear magnetic orders are tried wherever a moment survives, and the relaxation keeps the starting symmetry unless such an order lowers it. All this is at 0 K, for perfectly ordered crystals, without zero-point energy, spin–orbit coupling, a Hubbard U or long-range dispersion forces. Here r²SCAN relaxes each crystal first and searches its magnetic orders. B3LYP then relaxes it again on a coarser k-mesh, and its energy is corrected to the usual mesh by the change that r²SCAN shows between the two. In HSE06, where we tested it, that leaves an error of about 2 meV per atom in an insulator, and up to 20 in a metal. Where both functionals give a crystal no moments and a gap of over 0.15 eV, and r²SCAN shows that the coarser mesh displaces its structure, that is corrected in the same way.", "caveats": ["Spin–orbit coupling, which is left out, may narrow this gap. In our tests on 186 insulators with lead, pooled over methods from PBE and r²SCAN to hybrids and G₀W₀, it took 0.3 eV off the gap in the median, and up to 1.4.", "Two forms have this group. This is the yellow one, and the black perovskite is calculated apart."]}, "structure": {"cell": {"a": 11.335, "b": 4.96, "c": 18.365}, "sites": [["Cs", "4c", 0.0661, 0.25, 0.175], ["Pb", "4c", 0.3331, 0.25, 0.9416], ["I", "4c", 0.2123, 0.25, 0.7883], ["I", "4c", 0.3344, 0.25, 0.5052], ["I", "4c", 0.4857, 0.25, 0.107]], "relaxed_in": "B3LYP", "starting_structure": "a measured one from the Crystallography Open Database", "before_relaxation": {"space_group": "Pnma", "cell": {"a": 10.45, "b": 4.796, "c": 17.76}, "sites": [["Cs", "4c", 0.0843, 0.25, 0.1709], ["Pb", "4c", 0.3397, 0.25, 0.938], ["I", "4c", 0.2009, 0.25, 0.7872], ["I", "4c", 0.3367, 0.25, 0.5016], ["I", "4c", 0.4681, 0.25, 0.1145]]}}, "values": {"volume_Å3_per_atom": 51.63, "density_g_per_cm3": 4.64, "formation_energy_eV_per_atom": -1.21, "band_gap_eV": 3.66, "least_direct_gap_eV": 3.68, "magnetic_order": "none"}, "measured": ["Measured at 295 K: a = 10.450 Å, b = 4.796 Å and c = 17.760 Å (Straus et al., Journal of the American Chemical Society, 2019; COD 4127358). The relaxed volume is 16.0% larger. In the measured cell, the relaxed fractional coordinates put every atom within 0.23 Å of its measured place."], "notes_on_the_results": {"notes": ["Relaxed CsPbI₃: space group Pnma, 20 atoms in the primitive cell, 51.63 Å³ per atom, 4.64 g/cm³", "Neighbours: Cs has 8 I at 4.07 to 4.23 Å [1 more I at 4.92 Å]. Pb has 6 I (1 at 3.13, 4 at 3.34 and 1 at 3.50 Å) [PbI₆ octahedron, uneven bonds, angles 84 to 96°]. I1 has 1 Pb at 3.13 Å and 4 Cs (2 at 4.07 and 2 at 4.10 Å). I2 has 2 Pb at 3.34 Å (96° apart) and 3 Cs (2 at 4.14 and 1 at 4.23 Å). I3 has 3 Pb (2 at 3.34 and 1 at 3.50 Å) and 1 Cs at 4.11 Å.", "Formation energy: −1.210 eV per atom, from bcc Cs (space group Im-3m), fcc Pb (space group Fm-3m) and solid I₂ (space group Cmce).", "Magnetism: no moments.", "r²SCAN had relaxed the crystal to 46.58 Å³ per atom.", "Band gap (B3LYP): 3.66 eV, indirect, from a point near k = (0, 0.29, 0) to the zone-boundary point k = (0.5, 0, 0.5). The least direct gap is 3.68 eV, at a point near k = (0.44, 0, 0). Spin–orbit coupling, which is left out, may narrow this gap. In our tests on 186 insulators with lead, pooled over methods from PBE and r²SCAN to hybrids and G₀W₀, it took 0.3 eV off the gap in the median, and up to 1.4. On this structure r²SCAN's gap is 2.94 eV, and its least direct gap is 2.95 eV. Here k is in the reciprocal axes of the conventional cell."]}, "run_times": {"this_calculation": ["r²SCAN single point, 2 runs (20 atoms): 15 s (6 k-points) and 51 s (12 k-points, spin-polarised) on 4 vCPUs (AMD EPYC).", "r²SCAN single point (20 atoms, 42 k-points): 11 s on 16 vCPUs (AMD EPYC).", "r²SCAN relaxation, 2 runs (20 atoms): 17 s (12 k-points, 6 steps) and 24 s (42 k-points, 2 steps) on 16 vCPUs (Intel Xeon).", "B3LYP relaxation, 2 runs (20 atoms, 6 k-points): 60 s (2 steps) and 2.0 min (7 steps) on 32 vCPUs (Intel Xeon).", "r²SCAN single point with band energies, 3 runs (20 atoms, 12 k-points): from 21 s (bands at 35 k-points) to 64 s (bands at 25 k-points) on 16 vCPUs, summing to 1.8 min.", "B3LYP single point with band energies (20 atoms, 6 k-points, bands at 4 k-points): 78 s on 32 vCPUs (Intel Xeon).", "Together these used 3.1 vCPU-hours."]}}